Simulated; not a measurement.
{"formula": "K6Si2O7", "space_group": "P2_1/c", "property": "large polarons", "method": {"name": "r²SCAN, by Fröhlich's model and Feynman's solution of it, from the band masses, the Born charges and the vibrations at Γ", "program": "dft", "known_error": "In our tests on six simple semiconductors and halides, the electrons' coupling lay within 20% of the value that follows from measurements in five (listed by Devreese, arXiv:cond-mat/0004497) and was half of it in CuCl (whose measured phonon we took from memory), and holes, edges of d or f bands and compounds of Pb, Bi or Po weren't tested."}, "notes": ["Masses are in electron masses, at the polar phonons' energy from each band edge, and α is the Fröhlich coupling. The model leaves out short-range forces, which can trap a carrier whatever its α.", "The remaining notes are on the crystal's structure and ground state.", "The gap in r²SCAN is typically 20 to 30% too narrow, by our tests."], "caution": "Some of these results are doubtful; see the notes after them.", "values": {"electron_frohlich_coupling": 3.43, "electron_polaron_binding_meV": 158, "electron_polaron_mass_m_e": 1.0, "hole_frohlich_coupling": 15.3, "hole_polaron_binding_meV": null, "hole_polaron_mass_m_e": null, "mean_longitudinal_polar_phonon_meV": 44}, "structure": {"cell": {"a": 6.436, "b": 8.87, "c": 10.855, "beta": 124.88}, "sites": [["K", "4e", 0.1028, 0.2179, 0.2224], ["K", "4e", 0.2931, 0.5262, 0.0454], ["K", "4e", 0.4708, 0.149, 0.0857], ["Si", "4e", 0.174, 0.636, 0.6263], ["O", "2a", 0, 0, 0], ["O", "4e", 0.0054, 0.2147, 0.4346], ["O", "4e", 0.2391, 0.5818, 0.7878], ["O", "4e", 0.4279, 0.6589, 0.6287]], "relaxed_in": "r²SCAN", "starting_structure": "a measured one from the Crystallography Open Database"}, "ground_state": {"method": "r²SCAN", "program": "dft", "energy_above_hull_meV_per_atom": 0, "magnetic_order": "none"}, "notes_on_the_results": {"notes": ["ε∞ is 2.44 and ε₀ is 6.98, and 1/ε∞ − 1/ε₀, as a mean over directions, is 0.266. The longitudinal polar modes that screen most lie between 23 and 123 meV. One mean stands for them only roughly.", "Electrons, at Γ: the conductivity mass is 0.49, and α uses ⟨√m⟩² = 0.49. Summed over the polar modes, α is 3.43, and with a mean phonon of 44 meV the length √(ħ/2mω) is 13.3 Å. The polaron is bound by 158 meV, and its mass is 1.0.", "Holes, at Γ: the conductivity mass is 8.1, and α uses ⟨√m⟩² = 9.8. Summed over the polar modes, α is 15.32, and with a mean phonon of 44 meV the length √(ħ/2mω) is 3.0 Å. The polaron is bound by 1220 meV, and its mass is 22000. With the band's anisotropy, the coupling is taken to add to the polaron's mass as α = 19.81 would in a round band. By direction and band, the masses run from about 5.1 to 48 or more, so one mass stands for them only roughly. The polaron's binding and mass count as no value, since so strongly coupled a carrier may well trap itself and hop, which a large polaron's model doesn't describe."]}, "run_times": {"this_property": ["r²SCAN DFPT Γ-point phonons, permittivity and Born charges with their ground state (30 atoms, 24 k-points, further k-points of its own for the field's response): 84 s on 16 vCPUs (AMD EPYC).", "r²SCAN single point with band energies (30 atoms, 24 k-points, bands at 105 k-points): 36 s on 16 vCPUs (Intel Xeon).", "Together these used 32 vCPU-minutes."]}}